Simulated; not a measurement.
{"formula": "SiAs2", "space_group": "Pa-3", "property": "relaxed structure and ground state", "method": {"name": "r²SCAN0", "program": "dft", "in_general": "The crystal is relaxed with density functional theory in a plane-wave PAW code, using r²SCAN0, a hybrid of r²SCAN with a quarter of exact exchange, with spin. DFT starts from a learned potential's guess (PET-MAD or PET-OMat) where that lies near the starting structure, and from the starting structure too where the guess goes far. A few collinear magnetic orders are tried wherever a moment survives, and the relaxation keeps the starting symmetry unless such an order lowers it. All this is at 0 K, for perfectly ordered crystals, without zero-point energy, spin–orbit coupling, a Hubbard U or long-range dispersion forces. Here r²SCAN relaxes each crystal first and searches its magnetic orders. r²SCAN0 then relaxes it again on a coarser k-mesh, and its energy is corrected to the usual mesh by the change that r²SCAN shows between the two. In HSE06, where we tested it, that leaves an error of about 2 meV per atom in an insulator, and up to 20 in a metal. Where both functionals give a crystal no moments and a gap of over 0.15 eV, and r²SCAN shows that the coarser mesh displaces its structure, that is corrected in the same way."}, "notes": ["r²SCAN0 began from r²SCAN's result, and ran on a coarser k-mesh. Its energy is corrected to the usual mesh by the change that r²SCAN shows between the two, which in a metal leaves it uncertain by 5 to 20 meV per atom."], "values": {"volume_Å3_per_atom": 18.0, "density_g_per_cm3": 5.47, "formation_energy_eV_per_atom": 0.041, "band_gap_eV": 0.0, "magnetic_order": "none"}, "structure": {"cell": {"a": 6}, "sites": [["Si", "4a", 0, 0, 0], ["As", "8c", 0.3856, 0.3856, 0.3856]], "relaxed_in": "r²SCAN0", "starting_structure": "a calculated one from the Materials Project", "before_relaxation": {"space_group": "Pa-3", "cell": {"a": 6.104}, "sites": [["Si", "4a", 0, 0, 0], ["As", "8c", 0.3843, 0.3843, 0.3843]]}}, "notes_on_the_results": {"notes": ["Relaxed SiAs₂: space group Pa-3, 12 atoms in the primitive cell, 18.00 Å³ per atom, 5.47 g/cm³", "Neighbours: Si has 6 As at 2.51 Å [SiAs₆ octahedron, angles 86 to 94°]. As has 1 As at 2.38 Å and 3 Si at 2.51 Å.", "Formation energy: 0.041 eV per atom, from Si (space group Fd-3m) and grey As (space group R-3m).", "Magnetism: no moments.", "r²SCAN had relaxed the crystal to 18.50 Å³ per atom.", "Band gap (r²SCAN0): none, so it is a metal."]}, "run_times": {"this_calculation": ["r²SCAN single point, 6 runs (12 atoms): from 4 s (54 k-points) to 17 s (432 k-points) on 4 vCPUs (AMD EPYC), summing to 53 s.", "r²SCAN relaxation (12 atoms, 250 k-points, 5 steps): 6 s on 16 vCPUs (AMD EPYC).", "r²SCAN0 relaxation (12 atoms, 54 k-points, 4 steps): 2.0 min on 16 vCPUs (Intel Xeon).", "Together these used 37 vCPU-minutes."]}}